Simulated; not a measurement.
{"formula": "CaLaAlO4", "space_group": "I4mm", "property": "lattice thermal conductivity", "of": {"temperature_K": 600}, "method": {"name": "the phonons' Boltzmann equation with three-phonon, four-phonon and isotope scattering, and wave-like tunnelling between branches, on forces from r²SCAN", "program": "The DFT code, phono3py 4.13 and FourPhonon 1.3, with our own scripts for the force constants", "known_error": "In our test of r²SCAN near 300 K on 7 crystals with such strongly damped phonons, it was typically a factor of 1.4 from the measured value, and mostly too low."}, "notes": ["The crystal is taken as perfectly ordered, and any mixing of its elements on one kind of site, as in a solid solution, would usually lower the conductivity, and greatly if their masses differ widely.", "The conductivity is a mean over directions, for the perfect lattice as it is at 0 K, whether or not that survives to this temperature.", "The force constants were fitted to the forces in 148 randomly displaced supercells, with Born charges found by perturbation theory with r²SCAN.", "The strongest bonds set the cubic forces' share, which says little of a loosely held atom.", "The carriers' medians are weighted by the heat that each mode carries, and that of the free path needn't be the product of the other two. These medians follow whichever modes still carry the heat, so more scattering can raise them.", "Branches are counted from the lowest at each wavevector.", "The phonons' mesh has 1,690 wavevectors, and a listed mode's share of the heat is that of all its equivalent wavevectors together. The modes nearest Γ also stand for the longer waves that the mesh misses, so their shares, and those of the lowest frequencies, depend on the mesh. The four-phonon rates are sampled at random, so the lifetime and share of a mode that is scattered mostly that way can be far off.", "Tunnelling between branches is in the conductivity, and is left out of the shares of the heat and of the medians.", "Wavevectors q are in the reciprocal axes of the conventional cell.", "The remaining notes are on the crystal's structure and ground state.", "The gap in r²SCAN is typically 20 to 30% too narrow, by our tests."], "caution": "Some of these results are doubtful; see the notes after them.", "structure": {"cell": {"a": 3.701, "c": 12.346}, "sites": [["Ca", "2a", 0, 0, 0], ["La", "2a", 0, 0, 0.2844], ["Al", "2a", 0, 0, 0.6285], ["O", "2a", 0, 0, 0.4765], ["O", "2a", 0, 0, 0.8103], ["O", "4b", 0, 0.5, 0.1407]], "relaxed_in": "r²SCAN", "starting_structure": "a calculated one, made by putting other elements into a structure from the Materials Project or the Crystallography Open Database and relaxing it with the learned potential PET-OMat"}, "values": {"conductivity_W_per_m_K": 3.7, "conductivity_by_axis_W_per_m_K": {"a": 4.2, "b": 4.2, "c": 2.7}, "isotopically_pure_conductivity_W_per_m_K": 3.7, "conductivity_in_100_nm_grains_W_per_m_K": 3.2, "conductivity_by_axis_within_one_100_nm_grain_W_per_m_K": {"a": 3.7, "b": 3.7, "c": 2.2}, "frequency_below_which_heat_is_carried_in_100_nm_grains_cm-1": {"50%": 138, "90%": 509}, "percent_of_heat_by_the_lowest_three_branches_in_100_nm_grains": 50, "lattice_thermal_diffusivity_mm2_per_s": 1.2, "isochoric_heat_capacity_MJ_per_m3_K": 3.19, "heat_carriers": {"median_free_path_nm": 7.0, "median_speed_km_per_s": 3.9, "median_lifetime_ps": 2.1, "percent_of_heat_capacity_that_carries_half_the_heat": 1.2}, "frequency_below_which_heat_is_carried_cm-1": {"50%": 92, "90%": 490}, "percent_of_heat_by_frequency_cm-1": {"0 to 100": 53, "100 to 200": 9, "200 to 300": 8, "300 to 400": 8, "400 to 500": 12, "500 to 600": 4, "600 to 700": 4, "over 700": 1}, "percent_of_heat_by_branch": {"1": 17, "2": 24, "3": 17, "4": 0, "5": 2, "6": 1, "7 to 21": 38}, "modes_that_carry_the_most_heat": [{"branch": 3, "at": "q = (1/13, 0, 1/5)", "equivalent_wavevectors": 8, "frequency_cm-1": 66, "speed_km_per_s": 7.1, "lifetime_ps": 6.7, "percent_of_heat": 4.3}, {"branch": 1, "at": "q = (1/13, 0, 0)", "equivalent_wavevectors": 4, "frequency_cm-1": 30, "speed_km_per_s": 4.4, "lifetime_ps": 22, "percent_of_heat": 3.5}, {"branch": 3, "at": "q = (1/13, 0, 0)", "equivalent_wavevectors": 4, "frequency_cm-1": 50, "speed_km_per_s": 7.0, "lifetime_ps": 8.2, "percent_of_heat": 3.2}, {"branch": 2, "at": "q = (1/13, 0, 1/5)", "equivalent_wavevectors": 8, "frequency_cm-1": 39, "speed_km_per_s": 4.2, "lifetime_ps": 13, "percent_of_heat": 2.9}, {"branch": 2, "at": "q = (0, 0, 1/5)", "equivalent_wavevectors": 2, "frequency_cm-1": 24, "speed_km_per_s": 4.3, "lifetime_ps": 44, "percent_of_heat": 2.3}, {"branch": 1, "at": "q = (0, 0, 1/5)", "equivalent_wavevectors": 2, "frequency_cm-1": 24, "speed_km_per_s": 4.3, "lifetime_ps": 44, "percent_of_heat": 2.3}, {"branch": 2, "at": "q = (1/13, 0, 0)", "equivalent_wavevectors": 4, "frequency_cm-1": 32, "speed_km_per_s": 4.4, "lifetime_ps": 14, "percent_of_heat": 2.3}, {"branch": 2, "at": "q = (1/13, 1/13, 1/5)", "equivalent_wavevectors": 8, "frequency_cm-1": 46, "speed_km_per_s": 3.9, "lifetime_ps": 10, "percent_of_heat": 1.9}], "heat_capacity_weighted_anharmonic_linewidth_percent_of_frequency": 7.3, "that_linewidth_without_four_phonon_scattering_percent": 4.4, "cubic_forces_at_classical_thermal_displacements_percent_of_harmonic": 15, "four_phonon_percent_of_heat_carrying_phonons_scattering": 19, "tunnelling_percent_of_conductivity": 21}, "ground_state": {"method": "r²SCAN", "program": "dft", "energy_above_hull_meV_per_atom": 29, "magnetic_order": "none"}, "notes_on_the_results": {"notes": ["The conductivity would be 22% higher without four-phonon scattering, and 1% lower in the relaxation-time approximation.", "Our own correction for the longest sound waves, which phono3py's mesh samples poorly, gives 9% of the conductivity.", "The grains' walls are taken to scatter every phonon. The conductivity in grains includes 0.80 W/(m K) of tunnelling, which was calculated again with the walls' scattering added to the modes' widths. The values by axis within one grain include tunnelling.", "Tunnelling isn't calculated again for the mean values without four-phonon scattering and with one isotope of each element, but is held at 0.80 W/(m K).", "By the fitted force constants, the lowest optical mode at Γ is 139 cm⁻¹, moving the atoms mostly perpendicular to c, with 56% of its kinetic energy on Ca and 36% on La; and the lowest mode of the waves that double the cell, at the zone-boundary point q = (0, 0, 1), is 81 cm⁻¹, moving the atoms mostly perpendicular to c, with 81% of its kinetic energy on La and 11% on O. A mode can be low because its atoms are heavy, so these shares needn't show which atom is held most loosely.", "At 600 K its phonons are strongly damped. Heat then also shifts their frequencies, which is left out, and can change the value by a third or more.", "A separate calculation of its harmonic spectrum, by frozen waves, found no imaginary mode at its own wavevectors."]}, "run_times": {"this_property": ["Drawing of randomly displaced supercells: 1 s on 4 vCPUs (AMD EPYC).", "r²SCAN single point, 152 runs: from 6 s (21 atoms, 12 k-points) to 26 s (35 atoms, 16 k-points) on 4 vCPUs (AMD EPYC), summing to 29 min.", "r²SCAN DFPT permittivity and Born charges with their ground state (7 atoms, 100 k-points, further k-points of its own for the field's response): 15 s on 4 vCPUs (AMD EPYC).", "phono3py and FourPhonon, phonon Boltzmann transport with three-phonon scattering and randomly sampled four-phonon processes, after a fit of force constants to given forces (7 atoms, 1,690 three-phonon q-points): 3.6 min on 16 vCPUs (Intel Xeon).", "Together these used 2.9 vCPU-hours."]}}